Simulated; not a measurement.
{"formula": "Y6Sb5Se", "space_group": "C2/m", "property": "relaxed structure and formation energy", "method": {"name": "r²SCAN+rVV10", "program": "dft"}, "notes": ["A learned potential took the relaxation's first steps, and DFT finished it. No distortion of lower symmetry was looked for, except any that an order of spins or orbitals brings, so the crystal may be unstable against one.", "The values with spin–orbit coupling rest on a further run, with no atom moved. All the others leave it out.", "The hull is built from a list of measured and predicted phases of these elements, in the same method. Most of those were relaxed by a learned potential and then loosely by DFT, which in a few left the potential's cell as it was.", "In our tests the cohesive energies of 22 transition metals missed by 0.4 eV per atom on average, and a compound carries its elements' errors in proportion.", "The states at the Fermi level are averaged over about 0.1 eV.", "A label such as Y1 counts that element's sites, in the structure's order.", "The formation energy is relative to hcp Y (ferromagnetic in r²SCAN+rVV10, unlike the real metal; the moments lower that metal by about 40 meV per Y atom), rhombohedral Sb and trigonal Se.", "Our list of phases has no other structure of this formula, so none was compared."], "structure": {"cell": {"a": 7.489, "b": 12.977, "c": 7.489, "beta": 109.45}, "sites": [["Y", "4i", 0.2541, 0, 0.75], ["Y", "8j", 0.2469, 0.3354, 0.7473], ["Sb", "2a", 0, 0, 0], ["Sb", "4g", 0, 0.3318, 0], ["Sb", "4h", 0, 0.1664, 0.5], ["Se", "2d", 0, 0.5, 0.5]], "relaxed_in": "r²SCAN+rVV10", "before_relaxation": {"source": "a calculated one from the Alexandria database", "space_group": "C2/m", "cell": {"a": 7.527, "b": 13.024, "c": 7.523, "beta": 109.47}, "sites": [["Y", "4i", 0.2551, 0, 0.7502], ["Y", "8j", 0.2462, 0.3359, 0.7465], ["Sb", "2a", 0, 0, 0], ["Sb", "4g", 0, 0.3311, 0], ["Sb", "4h", 0, 0.1662, 0.5], ["Se", "2d", 0, 0.5, 0.5]]}}, "values": {"formation_energy_eV_per_atom": -1.53, "energy_above_hull_meV_per_atom": 0, "cohesive_energy_eV_per_atom": 5.09, "band_gap_eV": 0.0, "states_at_fermi_level_per_eV_per_atom": 0.19, "unenhanced_sommerfeld_coefficient_mJ_per_K2_per_mol_of_atoms": 0.44, "density_g_per_cm3": 5.91, "volume_Å3_per_atom": 28.59, "magnetic_order": "none", "formation_energy_with_spin_orbit_eV_per_atom": -1.531, "band_gap_with_spin_orbit_eV": 0.0, "states_at_fermi_level_with_spin_orbit_per_eV_per_atom": 0.19, "dimensions_of_bonding": 3, "is_polar": false, "nearest_neighbours_Å": {"Y–Se": 3.02, "Y–Sb": 3.06}, "neighbours": {"Y1": "1 Se at 3.03 Å and 5 Sb (2 at 3.06, 2 at 3.07 and 1 at 3.08 Å)", "Y2": "1 Se at 3.02 Å and 5 Sb (4 at 3.06 and 1 at 3.08 Å)", "Sb1": "6 Y (4 at 3.06 and 2 at 3.08 Å) [octahedron]", "Sb2": "6 Y (4 at 3.06 and 2 at 3.08 Å) [octahedron]", "Sb3": "6 Y (4 at 3.06 and 2 at 3.07 Å) [octahedron]", "Se": "6 Y (4 at 3.02 and 2 at 3.03 Å) [SeY₆ octahedron]"}, "lowest_mixture_of_other_formulas": [{"formula": "Y5Sb4Se", "space_group": "Immm", "share_of_atoms": 0.833, "formation_energy_eV_per_atom": -1.546, "structure_is_from": "Alexandria"}, {"formula": "YSb", "space_group": "Fm-3m", "share_of_atoms": 0.167, "formation_energy_eV_per_atom": -1.405, "structure_is_from": "the Materials Project"}], "energy_above_that_mixture_meV_per_atom": -7}, "notes_on_the_results": {"notes": ["The relaxed crystal is itself among the listed phases, one from Alexandria.", "No lower state came from starting with parallel spins."], "on_the_method": {"known_error": "On compounds with a large volume per atom in our tests, it missed measured formation enthalpies by 0.06 eV per atom and volumes by 1.7% on average. Its competing phases and elements may have used any of our builds. Put on one zero, their energies agreed within 0.13 meV per atom in nine of ten, but about one magnetic run in fifty ended in another state."}}, "run_times": {"relaxation_and_ground_state": ["The learned potential PET-MAD, first guess at the structure, which DFT may not use (12 atoms): 12 s on 4 vCPUs (Intel Xeon).", "r²SCAN+rVV10 single point (12 atoms, 3×3×3 k-mesh, spin-polarised): 15 s on 4 vCPUs (AMD EPYC).", "r²SCAN+rVV10 single point, 4 runs (12 atoms): from 6 s (96 k-points, spin-polarised, light settings) to 17 s (288 k-points) on 16 vCPUs (AMD EPYC), summing to 40 s.", "r²SCAN+rVV10 relaxation (12 atoms, 5×5×5 k-mesh, 5 steps): 16 s on 16 vCPUs (AMD EPYC).", "r²SCAN+rVV10 single point with band energies (12 atoms, 135 k-points, bands at 211 k-points): 27 s on 16 vCPUs (AMD EPYC).", "r²SCAN+rVV10 single point with density of states (12 atoms, 4×4×4 k-mesh, 8×8×8 k-mesh for the density of states): 17 s on 16 vCPUs (AMD EPYC).", "r²SCAN+rVV10+SOC single point with density of states (12 atoms, 4×4×4 k-mesh, 8×8×8 k-mesh for the density of states): 54 s on 16 vCPUs (Intel Xeon).", "Together these used 43 vCPU-minutes."]}}